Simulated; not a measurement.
{"subject": "A step of wet etching: the Al–O bond of [Al(OH)₃–OSi(OH)₃]⁻, attacked in water by HF, with 3 further water molecules", "context": "The cluster is a free molecule that stands for one site of a silicate of Al, with no lattice to hold it. A metal starts with at most four neighbours here, fewer than it has in many solids, and so may react far more easily than its film. Its levels include its uptake of water, which is taken to be fast, so they aren't like for like with a nonmetal's. It can take up only the case's own few waters, which it shares with any second metal, so it may still have too few. The etchant is met in dilute HF. Clusters and etchants are crossed systematically, so this needn't be a workable etch, and one step's rate isn't a film's etch rate.", "cluster_smiles": "O[Si](O)(O)[O:2][Al-:1]([OH])([OH])[OH]", "etchant_smiles": "[FH:3]", "numbered_atoms": "1 is the centre, 2 leaves it, and 3 or an atom like it attacks. Protons on N, O, S and halogens are free to move, so the names are of the starting forms.", "total_charge": -1, "method": {"search": "A learned potential (OrbMol-v2), with a correction for the solvent that we fitted to DFT, searched at random for the complexes, intermediates and saddles, with protons passing directly or by way of the other molecules. It kept only paths on which the named etchant breaks the named bond, though a water may bind the centre too, and which leave the cluster's other bonds whole. So an attack by another of the molecules, on another bond or on a capping group may be faster. It also left out structures with a further bridge to a metal, which can be much lower. Most of that search ran on a quicker network that we taught to copy the potential, which then refined the lowest. A second search tried more of the waters on each metal, and other ways of sharing them and their protons, at the minima and saddles of the likelier paths, and a third did so again at those that then seemed to decide the barrier. DFT converged those that seemed clearly lower, and ωB97M-V chose among them. B3LYP-D4 binds each of a metal's ligands about 10 kJ/mol more weakly than ωB97M-V. That, and its liking for H₃O⁺, were then allowed for in choosing those forms, the paths and the side wells. All structures are closed shells, so no path by way of radicals, or of the solid's own electrons and holes, was searched.", "structures_and_vibrations": "B3LYP-D4 in PySCF, in a C-PCM continuum of water with SMD's radii (but at least 2 Å for metals), then converged the lowest candidates, followed each saddle downhill to both its ends by relaxations in short steps, and gave the vibrations, by differences of its forces. Its basis is def2-SVP on H to F, and def2-TZVP on heavier atoms without the main groups' f functions, with diffuse functions on N, chalcogens and halogens. Every structure, vibration and energy here is from DFT or beyond. ", "energies": "Final energies are single points by PySCF, in the def2-TZVPD basis with density fitting, in SMD's continuum of water at 25 °C, with SMD18's radii for Br and I and at least 2 Å for each metal. Elements past Kr have def2's scalar-relativistic core potentials, and there is no other relativity, no spin–orbit coupling and no counterpoise correction. The second continuum is C-PCM, with 1.2 times the van der Waals radii (1.32 Å for H, and at least 2.4 Å for metals) and no surface tensions. The values in a vacuum are on the same structures. There most ions with two or more negative charges don't bind their last electrons, which only the basis holds in. CCSD(T) is a composite estimate of its basis limit in a vacuum, with ωB97M-V's solvation energy added: Hartree–Fock in quadruple zeta, MP2's correlation extrapolated from triple and quadruple zeta (both by PySCF), and Psi4's DLPNO-CCSD(T) less its local MP2 in triple zeta, with its normal cut-offs, but for a tight one on pairs and looser ones on triples. The bases are jun-cc-pV(n+d)Z for H, B to F and Al to Cl, cc-pwCVnZ for the d block, and aug-cc-pwCVnZ less its highest diffuse shell for the heavier p block, with core potentials from Cu on. The d block's outer cores and the heavier p block's d shells are correlated, and other cores are frozen. On 14 small reactions of ours, the local approximation was 0.014 eV (0.6% of their mean size) from canonical CCSD(T) on average, and at most 0.04 eV (3%), and bound every complex a little too weakly.", "charges_and_bond_orders": "Charges, Wiberg's bond orders (both in intrinsic atomic orbitals) and frontier levels are ωB97M-V's in SMD. Atoms are numbered by their lines in that point's own structure, and angles are in degrees.", "free_energies": "A free energy adds to each method's energy the zero-point and thermal terms of a rigid rotor and harmonic oscillator, with Grimme's free-rotor entropy for soft modes, at 1 mol/L. Each state is the lowest arrangement that was found for it, with no symmetry number or entropy of conformers, so values are for one bond. Changes of conformer and of hydrogen bonds, the moves of protons away from an intermediate's centre or within the reactants' and products' complexes, and a metal's uptake of water are all taken to be fast.", "barriers_and_rates": "The barrier is the largest rise in free energy along the path, from the separate reactants, their complex, or any intermediate that is reached before that rise's top. B3LYP-D4, with estimated thermal terms, judges which minima off the path are so reached. But where such a minimum seemed deep enough to raise the barrier, and its way in lay within about 30 kJ/mol of that top, ωB97M-V at 25 °C settles it for all methods. Every method's barrier is along the path that is lowest by ωB97M-V, which needn't be its own lowest. Rates are Eyring's, with no tunnelling or recrossing. The continuum is that of pure water at 25 °C at every temperature, which is a rough stand-in for a hot or concentrated bath, and its own entropy is counted in the energy. Bringing molecules together costs a gas's entropy here, so a barrier from the separate reactants probably grows too fast with temperature, by roughly 15 kJ/mol in 100 K, and these rates give no reliable activation energy."}, "known_errors": "These calculations missed their check against measurements, in every method. On 31 measured rates of molecules in water, ωB97M-V's barriers are 13 kJ/mol (17%) off on average, which is over a hundredfold in rate. It orders 49 of 53 clearly different pairs of molecules' rates rightly, but its differences are about as far off as the measured ones are large. Against 19 etch rates of Si, Ge and their compounds, each taken as one site's barrier, it's 27 kJ/mol (30%) off, and orders only 16 of 21 clear pairs rightly, so it doesn't predict selectivities. Its 22 activation energies are 30 kJ/mol (51%) too low on average. No molecule tested an oxidation, fluoride's attack on Si, or any bond of Si or Ge but Si–O, and nothing tested HfO₂, ZrO₂, a low-k film or any III–V compound but AlN. For metals, ωB97M-V's barriers are 15 kJ/mol (29%) too low on average for eight exchanges on dissolved Al and Ga. Against nine etch rates of metals' oxides they are 44 (54%) too low, and order only 8 of 14 clear pairs rightly. In our own tests, three new searches in place of the one, with an earlier and less thorough way of following them up, moved 102 barriers by 4 kJ/mol (6%) on average, 13 of them by over 10, and by at most 26. Converging and vibrating the structures again in a triple-zeta basis on every atom moved 21 smaller cases' barriers by 1.2 kJ/mol (1.4%) on average, and by at most 4. The forces leave out the grid's response. Adding it, on a finer grid, moved 34 structures' free energies by 0.3 kJ/mol on average (0.4% of a typical barrier), and by at most 3.", "separate_reactants": {"about": "The zero of every level is the cluster alone at 1 mol/L, and the etchant together with its waters at 1 mol/L, each in the continuum. Its metal has taken up no more water there, so the other levels include any that it then binds.", "cluster": {"centre": "Al2", "centre's_charge": 1.51, "centre's_neighbours": [{"atoms": "Al2–O5", "group": "O(Si), which leaves", "length_ang": 1.773, "bond_order": 0.53, "charge": -1.09, "hydrogen_bonds_accepted": 0}, {"atoms": "Al2–O1", "group": "OH", "length_ang": 1.759, "bond_order": 0.62, "charge": -1.0, "hydrogen_bonds_accepted": 0, "angle_from_the_leaving_atom": 112}, {"atoms": "Al2–O3", "group": "OH", "length_ang": 1.759, "bond_order": 0.62, "charge": -1.0, "hydrogen_bonds_accepted": 0, "angle_from_the_leaving_atom": 113}, {"atoms": "Al2–O4", "group": "OH", "length_ang": 1.779, "bond_order": 0.57, "charge": -0.96, "hydrogen_bonds_accepted": 1, "angle_from_the_leaving_atom": 101}], "highest_filled_eV": -10.406, "lowest_empty_eV": 0.567}, "etchant_with_its_waters": {"molecules": "HF + 3 H₂O", "highest_filled_eV": -11.694}}, "mechanism": "binding first: the metal takes a new group, beside its waters or in place of one, and the bond breaks afterwards", "lowest_path_found": [{"point": "the reactants' complex", "molecules": "AlSiH₇O₇ + F⁻ + 3 H₂O", "free_energy_at_25_C_kJ_per_mol": {"ωB97M-V": -4.3, "PBE0-D3(BJ)": -11.7, "r²SCAN-D4": -16.4, "LC-ωPBE-D3(BJ)": -4.7, "ωB97M-V in C-PCM": -9.0}, "energy_without_thermal_terms_by_ωB97M-V_kJ_per_mol": -77.5, "centre": "Al6", "centre's_charge": 1.54, "centre's_neighbours": [{"atoms": "Al6–O5", "group": "O(Si), which leaves", "length_ang": 1.741, "bond_order": 0.58, "charge": -1.07, "hydrogen_bonds_accepted": 0}, {"atoms": "Al6–O7", "group": "OH", "length_ang": 1.755, "bond_order": 0.6, "charge": -0.96, "hydrogen_bonds_accepted": 1, "angle_from_the_leaving_atom": 109}, {"atoms": "Al6–O8", "group": "OH", "length_ang": 1.742, "bond_order": 0.66, "charge": -0.99, "hydrogen_bonds_accepted": 0, "angle_from_the_leaving_atom": 109}, {"atoms": "Al6–O9", "group": "OH₂", "length_ang": 1.843, "bond_order": 0.42, "charge": -0.78, "hydrogen_bonds_accepted": 0, "angle_from_the_leaving_atom": 106}]}, {"point": "saddle 1", "what": "Between the two ends of its descents, Al6–F10 forms.", "unstable_mode_per_cm": "154i", "that_mode_mostly_changes": ["Al6–F10"], "free_energy_at_25_C_kJ_per_mol": {"ωB97M-V": 27.6, "PBE0-D3(BJ)": 26.2, "r²SCAN-D4": 17.9, "LC-ωPBE-D3(BJ)": 30.3, "ωB97M-V in C-PCM": 26.1}, "energy_without_thermal_terms_by_ωB97M-V_kJ_per_mol": -49.5, "centre": "Al6", "centre's_charge": 1.5, "centre's_neighbours": [{"atoms": "Al6–O5", "group": "O(Si), which leaves", "length_ang": 1.753, "bond_order": 0.57, "charge": -1.08, "hydrogen_bonds_accepted": 0}, {"atoms": "Al6–O7", "group": "OH", "length_ang": 1.754, "bond_order": 0.65, "charge": -0.99, "hydrogen_bonds_accepted": 0, "angle_from_the_leaving_atom": 126}, {"atoms": "Al6–O8", "group": "OH", "length_ang": 1.795, "bond_order": 0.54, "charge": -0.94, "hydrogen_bonds_accepted": 1, "angle_from_the_leaving_atom": 99}, {"atoms": "Al6–O9", "group": "OH₂", "length_ang": 1.872, "bond_order": 0.4, "charge": -0.75, "hydrogen_bonds_accepted": 0, "angle_from_the_leaving_atom": 109}, {"atoms": "Al6–F10", "group": "F", "length_ang": 2.438, "bond_order": 0.18, "charge": -0.67, "hydrogen_bonds_accepted": 2, "angle_from_the_leaving_atom": 84}]}, {"point": "intermediate 1", "what": "an intermediate with the bond whole, and a new group other than water on the metal", "molecules": "AlSiH₅O₆F⁻ + 4 H₂O", "free_energy_at_25_C_kJ_per_mol": {"ωB97M-V": -40.4, "PBE0-D3(BJ)": -43.8, "r²SCAN-D4": -46.6, "LC-ωPBE-D3(BJ)": -37.2, "ωB97M-V in C-PCM": -51.9}, "energy_without_thermal_terms_by_ωB97M-V_kJ_per_mol": -114.4, "centre": "Al6", "centre's_charge": 1.56, "centre's_neighbours": [{"atoms": "Al6–O5", "group": "O(Si), which leaves", "length_ang": 1.74, "bond_order": 0.58, "charge": -1.08, "hydrogen_bonds_accepted": 0}, {"atoms": "Al6–O7", "group": "OH", "length_ang": 1.76, "bond_order": 0.59, "charge": -0.95, "hydrogen_bonds_accepted": 1, "angle_from_the_leaving_atom": 108}, {"atoms": "Al6–O9", "group": "OH", "length_ang": 1.777, "bond_order": 0.54, "charge": -0.91, "hydrogen_bonds_accepted": 2, "angle_from_the_leaving_atom": 106}, {"atoms": "Al6–F10", "group": "F", "length_ang": 1.714, "bond_order": 0.55, "charge": -0.67, "hydrogen_bonds_accepted": 0, "angle_from_the_leaving_atom": 110}]}, {"point": "saddle 2", "what": "Between the two ends of its descents, H19 moves from O13 to O5 and H25 moves from O9 to O13.", "unstable_mode_per_cm": "191i", "that_mode_mostly_changes": ["O5–H19", "O9–H25", "O13–H19"], "free_energy_at_25_C_kJ_per_mol": {"ωB97M-V": 27.2, "PBE0-D3(BJ)": 21.0, "r²SCAN-D4": 8.2, "LC-ωPBE-D3(BJ)": 27.0, "ωB97M-V in C-PCM": 14.5}, "energy_without_thermal_terms_by_ωB97M-V_kJ_per_mol": -45.2, "centre": "Al6", "centre's_charge": 1.47, "centre's_neighbours": [{"atoms": "Al6–O5", "group": "O(Si), which leaves", "length_ang": 1.966, "bond_order": 0.35, "charge": -1.01, "hydrogen_bonds_accepted": 1}, {"atoms": "Al6–O7", "group": "OH", "length_ang": 1.812, "bond_order": 0.53, "charge": -0.92, "hydrogen_bonds_accepted": 1, "angle_from_the_leaving_atom": 89}, {"atoms": "Al6–O8", "group": "OH", "length_ang": 1.813, "bond_order": 0.53, "charge": -0.95, "hydrogen_bonds_accepted": 1, "angle_from_the_leaving_atom": 88}, {"atoms": "Al6–O9", "group": "OH", "length_ang": 1.827, "bond_order": 0.51, "charge": -0.92, "hydrogen_bonds_accepted": 1, "angle_from_the_leaving_atom": 87}, {"atoms": "Al6–F10", "group": "F", "length_ang": 1.812, "bond_order": 0.45, "charge": -0.71, "hydrogen_bonds_accepted": 0, "angle_from_the_leaving_atom": 178}], "other_changing_bonds": [{"atoms": "O5–H19", "length_ang": 1.353, "bond_order": 0.29}, {"atoms": "O9–H25", "length_ang": 1.511, "bond_order": 0.2}, {"atoms": "O13–H19", "length_ang": 1.101, "bond_order": 0.54}, {"atoms": "O13–H25", "length_ang": 1.04, "bond_order": 0.63}]}, {"point": "intermediate 2", "what": "an intermediate with the bond whole, and a new group other than water on the metal", "molecules": "AlSiH₇O₇F⁻ + 3 H₂O", "free_energy_at_25_C_kJ_per_mol": {"ωB97M-V": 2.9, "PBE0-D3(BJ)": 2.5, "r²SCAN-D4": -7.2, "LC-ωPBE-D3(BJ)": 6.1, "ωB97M-V in C-PCM": -10.3}, "energy_without_thermal_terms_by_ωB97M-V_kJ_per_mol": -73.6, "centre": "Al6", "centre's_charge": 1.5, "centre's_neighbours": [{"atoms": "Al6–O5", "group": "OH(Si), which leaves", "length_ang": 2.127, "bond_order": 0.25, "charge": -0.87, "hydrogen_bonds_accepted": 0}, {"atoms": "Al6–O7", "group": "OH", "length_ang": 1.792, "bond_order": 0.56, "charge": -0.96, "hydrogen_bonds_accepted": 1, "angle_from_the_leaving_atom": 83}, {"atoms": "Al6–O8", "group": "OH", "length_ang": 1.809, "bond_order": 0.51, "charge": -0.89, "hydrogen_bonds_accepted": 2, "angle_from_the_leaving_atom": 85}, {"atoms": "Al6–O9", "group": "OH", "length_ang": 1.795, "bond_order": 0.55, "charge": -0.93, "hydrogen_bonds_accepted": 1, "angle_from_the_leaving_atom": 84}, {"atoms": "Al6–F10", "group": "F", "length_ang": 1.78, "bond_order": 0.48, "charge": -0.7, "hydrogen_bonds_accepted": 0, "angle_from_the_leaving_atom": 180}]}, {"point": "saddle 3", "what": "Between the two ends of its descents, Al6–O5 breaks.", "unstable_mode_per_cm": "67i", "that_mode_mostly_changes": ["O5–Al6"], "free_energy_at_25_C_kJ_per_mol": {"ωB97M-V": 0.7, "PBE0-D3(BJ)": 0.5, "r²SCAN-D4": -5.9, "LC-ωPBE-D3(BJ)": 4.2, "ωB97M-V in C-PCM": -7.0}, "energy_without_thermal_terms_by_ωB97M-V_kJ_per_mol": -68.7, "note": "By ωB97M-V, with the thermal terms, it lies under a neighbouring minimum, and so is no barrier from that side.", "centre": "Al6", "centre's_charge": 1.51, "centre's_neighbours": [{"atoms": "Al6–O5", "group": "OH(Si), which leaves", "length_ang": 2.542, "bond_order": 0.14, "charge": -0.89, "hydrogen_bonds_accepted": 0}, {"atoms": "Al6–O7", "group": "OH", "length_ang": 1.795, "bond_order": 0.52, "charge": -0.9, "hydrogen_bonds_accepted": 2, "angle_from_the_leaving_atom": 81}, {"atoms": "Al6–O8", "group": "OH", "length_ang": 1.759, "bond_order": 0.62, "charge": -1.0, "hydrogen_bonds_accepted": 0, "angle_from_the_leaving_atom": 80}, {"atoms": "Al6–O9", "group": "OH", "length_ang": 1.78, "bond_order": 0.56, "charge": -0.93, "hydrogen_bonds_accepted": 1, "angle_from_the_leaving_atom": 79}, {"atoms": "Al6–F10", "group": "F", "length_ang": 1.748, "bond_order": 0.5, "charge": -0.69, "hydrogen_bonds_accepted": 0, "angle_from_the_leaving_atom": 179}]}, {"point": "the products' complex", "molecules": "SiH₄O₄ + AlH₃O₃F⁻ + 3 H₂O", "free_energy_at_25_C_kJ_per_mol": {"ωB97M-V": -17.4, "PBE0-D3(BJ)": -23.7, "r²SCAN-D4": -27.1, "LC-ωPBE-D3(BJ)": -14.5, "ωB97M-V in C-PCM": -27.4}, "energy_without_thermal_terms_by_ωB97M-V_kJ_per_mol": -91.5, "centre": "Al6", "centre's_charge": 1.57, "centre's_neighbours": [{"atoms": "Al6–O5", "group": "OH(Si), which leaves", "length_ang": 4.313, "bond_order": 0, "charge": -0.92, "hydrogen_bonds_accepted": 1}, {"atoms": "Al6–O7", "group": "OH", "length_ang": 1.757, "bond_order": 0.59, "charge": -0.95, "hydrogen_bonds_accepted": 1}, {"atoms": "Al6–O8", "group": "OH", "length_ang": 1.778, "bond_order": 0.53, "charge": -0.9, "hydrogen_bonds_accepted": 2}, {"atoms": "Al6–O9", "group": "OH", "length_ang": 1.758, "bond_order": 0.59, "charge": -0.95, "hydrogen_bonds_accepted": 1}, {"atoms": "Al6–F10", "group": "F", "length_ang": 1.717, "bond_order": 0.55, "charge": -0.67, "hydrogen_bonds_accepted": 0}]}], "barrier": {"at_25_C_kJ_per_mol": {"ωB97M-V": 67.6, "PBE0-D3(BJ)": 64.8, "r²SCAN-D4": 54.8, "LC-ωPBE-D3(BJ)": 64.2, "ωB97M-V in C-PCM": 66.4}, "range_over_the_methods_kJ_per_mol": 12.8, "that_range_as_percent_of_ωB97M-V's_barrier": 19, "by_ωB97M-V_it_runs": "from intermediate 1 to saddle 2", "its_parts_by_ωB97M-V_kJ_per_mol": {"energy_in_a_vacuum": 74.3, "the_continuum": -5.1, "zero_point_energy": -8.8, "thermal_enthalpy": -6.2, "minus_T_times_entropy": 13.5}, "the_same_rise_by_the_structures'_B3LYP-D4_kJ_per_mol": 67.9}, "rates": [{"celsius": 25, "barrier_by_ωB97M-V_kJ_per_mol": 67.6, "log10_of_the_rate_per_second_with_1_mol_per_L_of_etchant": {"ωB97M-V": 0.9, "PBE0-D3(BJ)": 1.4, "r²SCAN-D4": 3.2, "LC-ωPBE-D3(BJ)": 1.5, "ωB97M-V in C-PCM": 1.2}}, {"celsius": 80, "barrier_by_ωB97M-V_kJ_per_mol": 69.8, "log10_of_the_rate_per_second_with_1_mol_per_L_of_etchant": {"ωB97M-V": 2.5, "PBE0-D3(BJ)": 3.0, "r²SCAN-D4": 4.4, "LC-ωPBE-D3(BJ)": 3.0, "ωB97M-V in C-PCM": 2.7}}], "net_reaction": {"about": "That bond's reaction with the neutral reagent, between separate molecules in the continuum with no explicit water, each at 1 mol/L but for water, which is pure. Against eight measured equilibria, ωB97M-V's net reactions are 28 kJ/mol (109%) too favourable for the four in which HF replaces a borate's OH, and 6 (47%) off on average for the rest. Against the NBS tables (Wagman et al., J. Phys. Chem. Ref. Data 11, Suppl. 2, 1982), ωB97M-V in SMD hydrates a lone HF 14 kJ/mol (43%) too weakly, and a water 4 kJ/mol (16%) too strongly, which by itself makes the side with HF too high.", "smiles": "F + [OH][Al-]([OH])([OH])[O][Si](O)(O)O >> O[Si](O)(O)O + [OH][Al-]([OH])([OH])[F]", "free_energy_at_25_C_kJ_per_mol": {"ωB97M-V": -41.4, "PBE0-D3(BJ)": -39.5, "r²SCAN-D4": -41.3, "LC-ωPBE-D3(BJ)": -41.2, "CCSD(T)": -41.3, "ωB97M-V in C-PCM": -36.6}, "energy_without_thermal_terms_by_ωB97M-V_kJ_per_mol": -28.7}, "other_saddles_or_held_points": {"about": "These are the structures' own B3LYP-D4 energies, with no thermal terms, above the reactants' complex. None is on the paths above.", "list": [{"between": ["the products' complex", "intermediate 1"], "is_a_saddle": true, "energy_kJ_per_mol": 48.8, "changing_bonds_ang": ["O–Al 2.05", "O–H 1.31", "O–H 1.58", "O–H 1.13", "O–H 1.03"]}]}, "starts_in_the_search": 10875, "series": ["[M(OH)₃–OSi(OH)₃]⁻, in which what changes is the element M", "[Al(OH)₃–OSi(OH)₃]⁻ with each etchant"], "structures_ang": {"the separate cluster": ["O 1.105 -1.327 -2.375", "Al 0.993 -0.065 -1.155", "O 2.656 0.481 -0.985", "O -0.158 1.234 -1.548", "O 0.311 -0.672 0.365", "Si -0.845 -0.169 1.360", "O -0.302 0.356 2.824", "O -1.900 -1.383 1.733", "O -1.627 1.117 0.699", "H 0.286 -1.773 -2.626", "H 2.823 1.187 -0.347", "H 0.060 1.892 -2.220", "H 0.039 -0.305 3.444", "H -2.213 -1.940 1.004", "H -1.228 1.368 -0.175"], "the reactants' complex": ["O -2.687 2.369 0.295", "Si -1.300 1.503 0.101", "O -0.197 2.441 -0.669", "O -0.815 1.210 1.649", "O -1.573 0.139 -0.705", "Al -0.837 -1.347 -1.237", "O 0.079 -1.031 -2.700", "O -2.059 -2.588 -1.300", "O 0.385 -1.816 0.061", "F 2.447 -0.499 0.221", "O 1.812 1.224 2.058", "O 1.742 0.993 -1.862", "O -0.848 -1.460 2.376", "H -3.230 2.523 -0.492", "H 0.542 1.955 -1.133", "H 0.168 1.283 1.823", "H 0.515 -1.769 -3.148", "H -1.811 -3.463 -1.626", "H -0.010 -1.799 0.983", "H 1.277 -1.277 0.116", "H 2.227 2.068 1.823", "H 2.113 0.578 1.357", "H 2.111 0.497 -1.089", "H 1.192 0.305 -2.311", "H -0.926 -0.487 2.226", "H -0.318 -1.553 3.183"], "saddle 1": ["O 2.646 0.371 -0.247", "Si 1.987 -1.110 0.019", "O 1.698 -1.914 -1.386", "O 3.199 -1.885 0.827", "O 0.620 -1.015 0.861", "Al -1.088 -0.668 0.672", "O -2.398 -1.832 0.754", "O -1.346 0.289 2.168", "O -1.309 0.713 -0.571", "F -0.848 -1.946 -1.391", "O 0.239 2.390 2.429", "O -1.556 -0.172 -3.042", "O 0.725 2.347 -0.188", "H 2.015 1.128 -0.289", "H 0.707 -2.011 -1.515", "H 3.121 -2.846 0.915", "H -2.377 -2.402 -0.029", "H -2.260 0.530 2.369", "H -1.442 0.495 -1.543", "H -0.596 1.418 -0.512", "H 1.000 2.115 2.962", "H -0.362 1.584 2.388", "H -1.316 -1.008 -2.538", "H -2.477 -0.286 -3.319", "H 0.804 3.226 -0.590", "H 0.614 2.486 0.797"], "intermediate 1": ["O -0.203 -0.916 -1.556", "Si -1.045 0.473 -1.225", "O -2.617 0.160 -1.549", "O -0.621 1.677 -2.258", "O -0.801 0.912 0.304", "Al 0.322 0.843 1.631", "O 0.173 -0.747 2.371", "O 1.714 2.741 -1.294", "O 1.926 1.173 0.943", "F -0.051 2.059 2.780", "O 2.435 -0.731 -0.923", "O -0.927 -2.563 0.669", "O -3.505 -1.744 0.207", "H 0.773 -0.891 -1.372", "H -3.037 -0.511 -0.952", "H 0.221 2.132 -2.003", "H 0.814 -1.023 3.039", "H 1.857 2.207 -0.470", "H -0.624 -2.168 -0.176", "H -3.877 -1.337 1.004", "H 2.732 -1.542 -0.485", "H -0.521 -1.967 1.351", "H 2.660 1.379 1.539", "H 2.352 -0.060 -0.196", "H -2.617 -2.088 0.483", "H 2.468 2.530 -1.864"], "saddle 2": ["O 1.215 -2.811 -1.622", "Si 0.029 -1.685 -1.383", "O 0.256 -0.665 -2.645", "O -1.443 -2.413 -1.437", "O 0.158 -0.930 0.043", "Al -1.213 -0.241 1.273", "O -1.491 1.138 0.132", "O -2.133 -1.779 1.004", "O 0.122 -0.091 2.512", "F -2.439 0.383 2.453", "O 2.361 2.301 -0.188", "O 0.152 1.877 -1.702", "O 2.137 0.011 1.080", "H 1.168 -3.618 -1.089", "H 0.209 0.300 -2.421", "H -1.900 -2.284 -0.551", "H -2.144 1.779 0.444", "H -3.012 -1.780 1.406", "H 1.357 -0.465 0.465", "H -0.139 0.371 3.319", "H 1.562 2.239 -0.776", "H 2.207 3.079 0.369", "H -0.227 2.588 -2.239", "H -0.540 1.653 -0.986", "H 1.476 0.121 1.876", "H 2.272 0.922 0.665"], "intermediate 2": ["O 2.418 -1.158 1.135", "Si 2.177 0.063 0.090", "O 2.179 1.536 0.778", "O 3.353 0.184 -1.044", "O 0.709 -0.279 -0.607", "Al -0.972 -1.431 0.002", "O -1.293 -1.505 -1.760", "O -1.485 0.067 0.876", "O 0.266 -2.492 0.752", "F -2.373 -2.402 0.515", "O 0.025 1.695 2.346", "O -1.831 2.253 -0.694", "O -0.454 0.876 -2.671", "H 1.638 -1.809 1.112", "H 1.427 1.686 1.417", "H 3.604 -0.615 -1.529", "H -2.123 -1.947 -1.981", "H -2.322 -0.066 1.344", "H 0.430 0.263 -1.404", "H -0.088 -3.187 1.322", "H 0.180 1.283 3.209", "H -0.556 1.052 1.845", "H -1.302 2.959 -0.292", "H -1.708 1.469 -0.093", "H -0.971 1.495 -2.103", "H -0.928 0.011 -2.563"], "saddle 3": ["O 2.560 1.951 1.767", "Si 1.966 0.592 1.057", "O 2.802 0.536 -0.344", "O 2.181 -0.705 2.018", "O 0.347 0.651 0.782", "Al -1.346 -1.242 0.887", "O -0.830 -1.403 -0.825", "O -2.380 0.124 1.283", "O -0.162 -1.784 2.100", "F -2.526 -2.530 0.960", "O -1.725 0.572 -2.435", "O 1.524 -1.067 -2.067", "O -0.558 2.485 -0.918", "H 2.308 2.121 2.686", "H 2.398 -0.048 -1.043", "H 1.324 -1.232 2.126", "H -1.190 -2.206 -1.231", "H -1.943 0.980 1.367", "H 0.010 1.363 0.168", "H -0.291 -2.682 2.435", "H -2.693 0.577 -2.392", "H -1.442 -0.175 -1.841", "H 0.646 -1.190 -1.607", "H 1.310 -0.617 -2.898", "H -1.231 3.053 -0.513", "H -1.058 1.876 -1.522"], "the products' complex": ["O 2.803 -0.359 0.332", "Si 1.978 1.047 0.302", "O 0.950 1.263 1.546", "O 3.087 2.248 0.491", "O 1.182 1.140 -1.132", "Al -2.015 -0.953 0.867", "O -2.121 -1.286 -0.855", "O -1.643 0.761 1.166", "O -0.738 -2.009 1.456", "F -3.504 -1.294 1.649", "O 0.162 -1.207 -2.323", "O -1.249 2.253 -1.058", "O 1.346 -2.537 -0.186", "H 2.295 -1.202 0.149", "H -0.019 1.057 1.425", "H 3.894 2.208 -0.043", "H -2.846 -0.873 -1.343", "H -2.157 1.214 1.849", "H 0.323 1.647 -1.156", "H -0.410 -1.851 2.352", "H -0.703 -1.228 -1.836", "H 0.580 -0.377 -2.007", "H -1.265 3.190 -0.813", "H -1.501 1.761 -0.233", "H 0.590 -2.398 0.445", "H 0.980 -2.216 -1.044"]}, "run_times": ["search by a learned potential (OrbMol-v2) plus a model of solvation (26 atoms): 619 s on 32 vCPUs (Intel Xeon).", "convergence of saddles, with the descents to their ends, by B3LYP-D4 in C-PCM water, in PySCF, 6 runs (26 atoms): 492 to 872 s each on 8 vCPUs (AMD EPYC, Intel Xeon).", "relaxation of the lowest candidates by B3LYP-D4 in C-PCM water, in PySCF, 5 runs (15 to 26 atoms): 170 to 478 s each on 8 vCPUs (AMD EPYC, Intel Xeon).", "search by a learned potential (OrbMol-v2) plus a model of solvation, 5 runs (11 to 26 atoms): 125 to 1,583 s each on 16 vCPUs (AMD EPYC).", "vibrations by B3LYP-D4 in C-PCM water, in PySCF, 9 runs (15 to 26 atoms): 213 to 1,392 s each on 16 vCPUs (AMD EPYC).", "def2-TZVPD single points in PySCF, in four functionals in SMD water, and in ωB97M-V also in C-PCM and a vacuum, 9 runs (26 atoms): 559 to 708 s each on 8 vCPUs (AMD EPYC, Intel Xeon).", "relaxation of the lowest candidates by B3LYP-D4 in C-PCM water, in PySCF, 8 runs (2 to 11 atoms): 12 to 117 s each on 4 vCPUs (AMD EPYC, Intel Xeon).", "vibrations by B3LYP-D4 in C-PCM water, in PySCF, 5 runs (2 to 11 atoms): 7 to 113 s each on 4 vCPUs (AMD EPYC, Intel Xeon).", "def2-TZVPD single points in PySCF, in four functionals in SMD water, and in ωB97M-V also in C-PCM and a vacuum, 6 runs (2 to 15 atoms): 11 to 252 s each on 4 vCPUs (AMD EPYC, Intel Xeon).", "search by a learned potential (OrbMol-v2) plus a model of solvation, 3 runs (2 to 9 atoms): 11 to 208 s each on 4 vCPUs (AMD EPYC, Intel Xeon)."]}